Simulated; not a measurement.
{"material": "amorphous SiO₂/largely crystalline HfO₂ with an oxide layer of 75% Sn and 25% Lu", "family": "dipole layers between amorphous silica and largely crystalline hafnia", "design": {"dopant": "Lu", "codopant": "Sn", "share": 75}, "added_cations_1e14_per_cm2": {"Lu": 1.81, "Sn": 5.44}, "method": "Learned potentials made this structure. NEP89 quenched the two films, and PET-MAD relaxed them, and then, with every mass set to 25 u, melted the middle of the stack at 5000 K, held it at 3200 K for 4.5 ps, cooled it to 1400 K in 9 ps and then to 100 K, and relaxed it. r²SCAN at 500 eV (PAW, Γ point, dipole correction) then relaxed it for up to 12 steps, towards 0.12 eV/Å. Atoms tagged 0 stayed where the potentials put them, and those tagged 2 moved as one body. The undoped stacks' and crystalline oxides' values were calculated beforehand in the DFT code, with the same PAW files. A threshold shift is the vacuum step of a blank, which is the same stack with a layer of HfO₂, less this stack's.", "check_against_measurements": "This method missed its check: for six elements, differences between mean shifts were 0.32 V off, where 0.25 was allowed and predicting no change gives 0.44. That supports a large change's direction, and not its size. The other quantities are unchecked. No measured shift was compared for Lu. No measured shift was compared for Sn.", "limits": "There is no silicon channel, gate metal or fixed charge, and the layer was put at the interface by hand. The potentials have no explicit long-range electrostatics. PET-MAD's energies favour large dipoles more than r²SCAN's do, so it probably exaggerates differences between layers. The slab's free faces can set its gap. The melt's height is fixed by an assumed volume for each oxide, which the added thickness mostly repeats.", "note": "This is one small glass. Its step scatters from glass to glass by 0.6 to 1.2 V, depending on the layer, so only the mean of many is a prediction. A state's shares are as the DFT code divides it among the atoms, and another division would give other shares.", "zero_of_the_shifts": "The blank only adds HfO₂ to HfO₂, which should shift nothing, yet its vacuum step lies 0.26 ± 0.05 V from that of the stack with no layer, for an unknown cause. So the zero of these shifts is unsure by about that much, and those from the blank were mostly more negative than the measured ones. This layer's mean shift is negative from the blank and positive from the stack with no layer, so the calculation doesn't show which way it moves a threshold.", "threshold_shift_of_all_cells_V": {"mean": -0.09, "standard_error": 0.071, "cells": 122, "mean_from_the_stack_with_no_layer": 0.162}, "r2SCAN": {"vacuum_step_hafnia_less_silica_eV": -1.499, "slab_gap_eV": 3.166, "highest_filled_state_shares": {"Si": 0.03, "O": 0.94, "Hf": 0.0, "Sn": 0.01, "Lu": 0.02}, "lowest_empty_state_shares": {"Si": 0.02, "O": 0.6, "Hf": 0.08, "Sn": 0.28, "Lu": 0.03}, "threshold_shift_V": -0.354, "largest_force_left_eV_per_angstrom": 0.237, "dopants": {"Lu": {"effective_coordination_number": 4.86, "oxygen_bond_angstrom": 2.202, "share_of_its_oxygens_on_Si": 0.67, "share_of_its_oxygens_on_Hf": 0.33}, "Sn": {"effective_coordination_number": 5.24, "oxygen_bond_angstrom": 2.048, "share_of_its_oxygens_on_Si": 0.36, "share_of_its_oxygens_on_Hf": 0.6}}, "Si_O_Si_bridges": 41, "oxygens_on_one_Si": 14, "O_O_bonds": 0}, "structure_from_the_learned_potentials": {"cell_angstrom": [10.5, 10.5, 29.0], "elements": "Si Si Si O O O O O Si O O O O O O O O O Si O Si O O O Si O O O O O Si O Si O O Si Si O Si Si Si O O O Si O O O Si O O Si O Si Si O O O O O O O O Si O O O Si Si O Si Si Hf O O Hf Hf O Hf O O O O O O Hf O Hf O Hf Hf O O Hf Hf O O O O Hf O O Hf O O O O Hf Hf Hf O Hf O O O O O Hf O O O O O Hf O Hf Hf O Hf O O O Hf O Hf O O O O O Hf O O O O Sn O Sn O Lu O O Sn O O O O O Lu O Sn O O O Sn O Sn", "tags": "10100011001001011011010010101011010110001111011001101101000110010101100012212221222112122222121212221112112111221111212111212122111122222121112111111111111111111111111", "positions_angstrom": [[5.237, 9.446, 10.56], [5.356, 6.507, 5.803], [5.593, 1.512, 9.143], [4.18, 5.397, 5.642], [1.628, 4.806, 5.57], [1.114, 8.47, 7.737], [5.303, 2.146, 10.614], [4.912, 3.82, 12.431], [8.049, 5.33, 6.015], [6.78, 2.412, 8.468], [1.082, 6.245, 17.999], [6.089, 2.103, 5.951], [2.906, 4.525, 7.866], [9.969, 9.045, 19.968], [0.042, 10.028, 5.938], [7.887, 5.195, 12.619], [3.647, 5.951, 12.921], [6.75, 5.894, 5.21], [2.937, 5.598, 9.101], [6.057, 9.462, 11.93], [1.043, 8.726, 6.145], [5.38, 8.02, 9.776], [2.514, 9.02, 5.586], [9.442, 9.755, 8.271], [0.664, 1.743, 9.419], [4.476, 9.098, 7.489], [3.626, 9.7, 10.85], [7.927, 3.803, 6.523], [1.323, 0.102, 12.11], [8.487, 1.21, 6.72], [8.727, 5.715, 11.306], [2.085, 1.029, 9.776], [0.017, 8.71, 8.895], [10.193, 4.878, 11.762], [3.513, 2.834, 5.929], [10.305, 8.017, 14.981], [10.191, 0.45, 11.927], [0.571, 7.324, 5.484], [4.574, 1.642, 6.302], [4.758, 7.742, 8.323], [5.882, 2.521, 12.128], [10.05, 1.174, 10.467], [5.925, 10.479, 9.517], [5.444, 1.475, 13.318], [0.358, 5.767, 5.923], [0.694, 3.32, 9.741], [0.99, 9.143, 10.121], [5.62, 6.753, 7.386], [9.351, 6.058, 8.449], [1.521, 5.709, 9.922], [8.748, 5.196, 9.73], [4.083, 9.208, 5.908], [3.991, 5.16, 10.283], [1.015, 4.465, 10.833], [9.804, 0.37, 7.142], [9.726, 7.397, 9.225], [4.896, 7.964, 5.184], [0.142, 5.61, 7.544], [4.504, 1.344, 7.907], [9.136, 9.774, 11.974], [2.222, 4.02, 11.825], [0.369, 1.413, 7.847], [4.37, 0.25, 5.484], [3.723, 4.738, 11.849], [9.456, 5.36, 5.188], [0.653, 3.724, 17.678], [3.315, 7.041, 8.489], [2.093, 10.194, 10.714], [5.848, 0.94, 14.786], [8.207, 6.273, 7.335], [3.06, 4.377, 6.243], [7.349, 2.369, 6.932], [8.063, 4.791, 19.608], [9.881, 5.158, 23.76], [6.384, 7.964, 23.815], [6.382, 7.518, 18.48], [1.135, 9.116, 23.384], [9.883, 10.408, 23.761], [8.132, 3.865, 23.389], [8.974, 4.859, 15.109], [1.133, 7.646, 21.994], [1.131, 5.121, 21.802], [2.882, 5.158, 23.756], [1.231, 8.761, 18.148], [9.945, 1.446, 13.178], [2.883, 1.282, 22.286], [4.621, 8.749, 18.128], [8.135, 9.115, 23.389], [6.38, 2.715, 23.816], [6.382, 1.279, 22.291], [1.132, 3.866, 23.384], [8.13, 2.394, 22.002], [6.307, 3.7, 19.623], [2.884, 6.532, 22.286], [1.196, 10.155, 19.65], [4.641, 10.371, 21.803], [0.658, 6.669, 15.049], [2.884, 7.968, 23.811], [4.638, 5.122, 21.804], [4.633, 3.865, 23.386], [5.911, 5.263, 15.259], [2.726, 3.795, 19.736], [1.0, 4.919, 19.578], [8.134, 7.645, 22.0], [6.333, 7.612, 13.792], [4.66, 0.997, 18.185], [8.132, 5.118, 21.806], [0.671, 4.814, 15.9], [9.94, 7.63, 18.508], [4.707, 10.125, 19.711], [4.635, 7.646, 21.998], [9.881, 1.279, 22.288], [2.831, 6.302, 20.078], [8.884, 7.702, 14.1], [9.958, 6.298, 20.124], [6.363, 6.187, 20.144], [8.132, 10.369, 21.806], [8.033, 10.21, 19.778], [6.382, 5.156, 23.763], [9.794, 1.047, 19.887], [8.109, 3.299, 17.961], [2.616, 4.634, 15.659], [1.131, 10.371, 21.802], [9.836, 2.261, 18.209], [9.886, 7.967, 23.812], [2.934, 7.591, 18.483], [4.636, 9.116, 23.386], [1.131, 2.394, 21.995], [8.241, 9.889, 16.502], [2.917, 8.999, 19.966], [6.741, 8.207, 16.471], [6.394, 0.953, 20.211], [6.384, 6.529, 22.29], [4.633, 2.396, 21.996], [9.882, 6.53, 22.287], [6.383, 10.406, 23.765], [2.884, 10.408, 23.754], [7.59, 0.691, 17.963], [2.881, 2.718, 23.81], [4.483, 3.519, 17.918], [4.613, 4.882, 19.617], [2.935, 0.999, 20.181], [9.883, 2.717, 23.813], [6.373, 8.906, 19.978], [7.452, 2.684, 12.299], [6.25, 2.354, 17.905], [7.137, 10.337, 14.799], [3.047, 2.22, 18.529], [1.374, 1.19, 18.117], [0.582, 0.995, 14.908], [3.73, 7.453, 15.631], [4.595, 10.43, 15.186], [7.714, 8.63, 12.593], [8.15, 6.272, 18.24], [0.402, 9.429, 14.547], [9.843, 3.729, 19.811], [9.62, 8.305, 16.461], [0.384, 3.166, 14.835], [9.144, 3.458, 13.38], [6.175, 2.07, 15.878], [5.258, 8.606, 15.262], [8.361, 7.262, 11.326], [8.19, 8.817, 18.307], [4.664, 6.274, 18.19], [4.027, 5.649, 14.844], [9.678, 0.89, 16.475], [7.543, 6.068, 14.492]]}, "structure_after_r2SCAN": {"cell_angstrom": [10.5, 10.5, 29.0], "elements": "Si Si Si O O O O O Si O O O O O O O O O Si O Si O O O Si O O O O O Si O Si O O Si Si O Si Si Si O O O Si O O O Si O O Si O Si Si O O O O O O O O Si O O O Si Si O Si Si Hf O O Hf Hf O Hf O O O O O O Hf O Hf O Hf Hf O O Hf Hf O O O O Hf O O Hf O O O O Hf Hf Hf O Hf O O O O O Hf O O O O O Hf O Hf Hf O Hf O O O Hf O Hf O O O O O Hf O O O O Sn O Sn O Lu O O Sn O O O O O Lu O Sn O O O Sn O Sn", "tags": "10100011001001011011010010101011010110001111011001101101000110010101100012212221222112122222121212221112112111221111212111212122111122222121112111111111111111111111111", "positions_angstrom": [[5.234, 9.44, 10.55], [5.356, 6.507, 5.803], [5.586, 1.513, 9.118], [4.18, 5.397, 5.642], [1.628, 4.806, 5.57], [1.114, 8.47, 7.737], [5.2, 2.199, 10.533], [4.857, 3.701, 12.474], [8.049, 5.33, 6.015], [6.78, 2.412, 8.468], [1.291, 5.674, 17.348], [6.089, 2.103, 5.951], [2.906, 4.525, 7.866], [10.367, 8.623, 19.43], [0.042, 10.028, 5.938], [7.946, 5.005, 12.597], [3.769, 5.932, 12.739], [6.75, 5.894, 5.21], [2.964, 5.59, 9.086], [6.056, 9.397, 11.902], [1.043, 8.726, 6.145], [5.376, 8.023, 9.766], [2.514, 9.02, 5.586], [9.442, 9.755, 8.271], [0.681, 1.772, 9.389], [4.476, 9.098, 7.489], [3.627, 9.721, 10.846], [7.927, 3.803, 6.523], [1.276, 0.155, 12.061], [8.487, 1.21, 6.72], [8.735, 5.574, 11.281], [2.093, 1.055, 9.767], [0.017, 8.71, 8.895], [10.229, 4.817, 11.724], [3.513, 2.834, 5.929], [10.617, 7.644, 14.508], [10.09, 0.345, 11.764], [0.571, 7.324, 5.484], [4.574, 1.642, 6.302], [4.758, 7.742, 8.323], [5.818, 2.41, 12.045], [10.029, 1.208, 10.396], [5.936, 10.499, 9.542], [5.384, 1.212, 13.075], [0.358, 5.767, 5.923], [0.729, 3.344, 9.677], [1.0, 9.169, 10.108], [5.62, 6.753, 7.386], [9.351, 6.058, 8.449], [1.575, 5.722, 9.942], [8.798, 5.115, 9.682], [4.083, 9.208, 5.908], [4.06, 5.067, 10.188], [1.041, 4.455, 10.803], [9.804, 0.37, 7.142], [9.741, 7.389, 9.239], [4.896, 7.964, 5.184], [0.142, 5.61, 7.544], [4.504, 1.344, 7.907], [9.137, 9.593, 11.669], [2.262, 3.956, 11.755], [0.369, 1.413, 7.847], [4.37, 0.25, 5.484], [3.756, 4.668, 11.737], [9.456, 5.36, 5.188], [1.469, 3.123, 17.331], [3.315, 7.041, 8.489], [2.107, 10.215, 10.685], [6.085, 0.546, 14.375], [8.207, 6.273, 7.335], [3.06, 4.377, 6.243], [7.349, 2.369, 6.932], [8.481, 4.271, 19.068], [10.274, 4.699, 23.186], [6.777, 7.506, 23.241], [6.853, 7.023, 18.046], [1.527, 8.657, 22.81], [10.276, 9.949, 23.187], [8.525, 3.407, 22.815], [9.181, 4.762, 14.996], [1.526, 7.187, 21.42], [1.524, 4.663, 21.228], [3.274, 4.7, 23.182], [1.634, 8.197, 17.65], [9.785, 1.192, 13.102], [3.276, 0.824, 21.712], [5.128, 8.392, 17.389], [8.528, 8.656, 22.815], [6.773, 2.257, 23.242], [6.775, 0.82, 21.717], [1.525, 3.407, 22.81], [8.523, 1.936, 21.428], [6.69, 3.244, 19.016], [3.276, 6.073, 21.712], [1.629, 9.664, 19.076], [5.034, 9.913, 21.229], [0.931, 6.274, 14.407], [3.277, 7.51, 23.237], [5.031, 4.664, 21.23], [5.026, 3.407, 22.812], [6.144, 4.905, 15.051], [3.188, 3.324, 19.366], [1.467, 4.46, 19.068], [8.526, 7.186, 21.426], [6.335, 7.353, 13.598], [4.954, 0.647, 17.635], [8.525, 4.66, 21.232], [0.974, 4.566, 15.529], [10.319, 7.169, 18.025], [5.116, 9.761, 19.11], [5.028, 7.188, 21.424], [10.273, 0.821, 21.714], [3.159, 5.86, 19.42], [9.032, 7.593, 13.865], [10.386, 5.828, 19.598], [6.794, 5.69, 19.625], [8.525, 9.911, 21.232], [8.419, 9.785, 19.192], [6.775, 4.697, 23.189], [10.155, 0.611, 19.267], [8.544, 2.709, 17.462], [2.84, 4.186, 15.089], [1.524, 9.912, 21.228], [10.373, 1.822, 17.641], [10.279, 7.509, 23.238], [3.382, 7.148, 17.811], [5.029, 8.657, 22.812], [1.523, 1.936, 21.42], [8.632, 9.382, 15.947], [3.432, 8.564, 19.281], [7.184, 7.496, 15.965], [6.796, 0.557, 19.627], [6.777, 6.071, 21.716], [5.026, 1.938, 21.422], [10.275, 6.072, 21.713], [6.776, 9.947, 23.19], [3.277, 9.95, 23.18], [7.676, 0.029, 17.323], [3.274, 2.259, 23.236], [4.8, 3.139, 17.369], [4.994, 4.414, 19.074], [3.289, 0.562, 19.606], [10.276, 2.259, 23.239], [6.727, 8.481, 19.446], [7.387, 2.526, 12.211], [6.609, 1.887, 17.379], [7.412, 9.954, 14.285], [3.306, 1.873, 17.95], [1.773, 0.597, 17.522], [0.856, 0.674, 14.434], [3.863, 6.981, 15.558], [4.9, 10.048, 14.918], [7.703, 8.522, 12.488], [8.554, 5.779, 17.754], [0.718, 9.07, 14.143], [10.288, 3.29, 19.207], [10.062, 7.824, 16.047], [0.386, 2.788, 14.804], [9.005, 3.215, 13.451], [6.593, 1.722, 15.359], [5.405, 8.211, 15.267], [8.248, 7.086, 11.253], [8.58, 8.333, 17.799], [5.118, 5.886, 17.732], [4.317, 5.262, 14.509], [9.982, 0.364, 16.081], [7.705, 5.995, 14.462]]}, "run_times": ["melt and quench of 2 cells with the learned potential PET-MAD, 64 runs (167 atoms): 2,305 to 6,877 s each on 4 vCPUs (AMD EPYC, Intel Xeon).", "r²SCAN relaxation, 128 runs (167 atoms): 154 to 1,148 s each on 16 vCPUs (AMD EPYC, Intel Xeon).", "HSE06 single point, 4 runs (167 atoms): 559 to 958 s each on 16 vCPUs (AMD EPYC, Intel Xeon)."]}